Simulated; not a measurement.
{"formula": "ErPS4", "space_group": "I4_1/acd", "property": "electric field gradients and quadrupole couplings", "method": {"name": "r²SCAN", "program": "our DFT code", "known_error": "In our tests on 74 crystals, 83 quadrupole couplings of various elements lay typically 10% from the measured ones, and within 25% four times in five, though small ones can be far off."}, "notes": ["The gradients are for atoms at rest. Vzz is the tensor's principal value of largest size. A coupling is the size of eQVzz/h, for the isotope's tabulated quadrupole moment Q (Stone, IAEA, INDC(NDS)-0833, 2021). A site's number counts its element's sites in the structure's order.", "Any hyperfine field from the 4f moments of Er is left out.", "The remaining notes are on the crystal's structure and ground state.", "A real form can lie above another if it is made at high pressure or temperature. DFT can also misrank two forms, as r²SCAN puts rutile above anatase, and hcp Co above bcc.", "Er is calculated as trivalent, with its 4f electrons held in the core, so their moment and levels are left out. Its PAW file is pslibrary's, regenerated with an added f projector that was set by agreement with VASP.", "The gap in r²SCAN is usually too narrow, but the 4f levels that are left out, above all Pr's and Tb's, can really lie inside a wide gap, and make the real one narrower still."], "values": {"sites": {"Er1": {"Vzz_1e21_V_per_m2": null}, "Er2": {"Vzz_1e21_V_per_m2": null}, "P": {"Vzz_1e21_V_per_m2": 0.51, "asymmetry": 0.59}, "S1": {"Vzz_1e21_V_per_m2": 16.2, "asymmetry": 0.36, "Vzz_axis": "towards a neighbouring P", "isotope": "33S", "quadrupole_coupling_size_MHz": 27.2, "highest_NQR_line_MHz": 13.9}, "S2": {"Vzz_1e21_V_per_m2": 17.3, "asymmetry": 0.16, "Vzz_axis": "at right angles to c (towards a neighbouring P)", "isotope": "33S", "quadrupole_coupling_size_MHz": 29.0, "highest_NQR_line_MHz": 14.6}}}, "structure": {"origin_choice": 2, "cell": {"a": 10.669, "c": 18.958}, "sites": [["Er", "8a", 0, 0.25, 0.375], ["Er", "8b", 0, 0.25, 0.125], ["P", "16e", 0.0374, 0, 0.25], ["S", "32g", 0.066, 0.995, 0.66], ["S", "32g", 0.0867, 0.1137, 0.0038]], "relaxed_in": "r²SCAN", "starting_structure": "a measured one from the Crystallography Open Database"}, "ground_state": {"method": "r²SCAN", "program": "our DFT code", "energy_above_hull_meV_per_atom": 11, "magnetic_order_without_4f_moments": "none"}, "notes_on_the_results": {"notes": ["In 10²¹ V/m², Vzz comes out as +6.25 (asymmetry 0.00) at Er1 and −4.57 (asymmetry 0.69) at Er2. That isn't given as a value, since the 4f electrons are frozen as a round shell, which leaves out their own gradient.", "By Löwdin's projections, S1's p orbital along the axis of Vzz holds 1.20 electrons, and the two across it 1.69 each on average; S2's p orbital along the axis of Vzz holds 1.19 electrons, and the two across it 1.70 each on average. These counts move charge from anions to cations, so they compare only between sites with like neighbours, and to about 0.03 electron. In our tests such counts followed large changes of a gradient, but not always those of about 10%.", "The remaining notes are on the crystal's structure and ground state.", "The crystal lies 11 meV per atom above another structure of this formula, one built by analogy with a form of LuPS₄, in space group P2_1/c."]}, "run_times": {"this_property": ["Our DFT code, r²SCAN single point with electric field gradients (48 atoms, 36 k-points): 18 s on 16 vCPUs (AMD EPYC).", "Our DFT code, r²SCAN single point (48 atoms, 36 k-points): 27 s on 16 vCPUs (AMD EPYC).", "Together these used 12 vCPU-minutes."]}}